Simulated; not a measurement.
{"formula": "AgIn2PSe2", "space_group": "I-4m2", "property": "point defect", "of": {"defect": "C on P's site"}, "method": {"name": "HSE06 supercell at one k-point, with the atoms held where r²SCAN+rVV10 left them after a search in PBEsol, and corrected for its size", "program": "VASP 6.6.1, with our DFT code for the band gap and the permittivities, and pydefect 0.10.1 for the correction", "known_error": "Only two deep acceptors' levels were checked, which were 0.06 and 0.13 eV deeper than measured."}, "notes": ["Charges from +1 to −1 were calculated, in a supercell of 54 atoms whose images lie 12.5 Å apart. There, at one mean-value k-point, away from Γ, VASP relaxed eight defect structures with PBEsol, and then, with r²SCAN+rVV10, the best at each charge that the defect held. A relaxation stops, often at its first step in the second functional, once it is predicted to gain under 4 meV more in the first or 8 meV in the second, and that gain is counted. One that runs out of steps may have up to 50 meV left. The size correction (after Kumagai and Oba) uses a static permittivity of 10.1 to 11.3 by axis, from our DFT code's perturbation theory with r²SCAN. That functional gives this crystal a direct gap of only 0.37 eV, so the permittivity is a rough one, from a coarse k-mesh that avoids the points of high symmetry.", "Only the nearest neighbours are listed, so longer bonds may be left out.", "A shallow level's depth isn't the hybrid's own, since the model takes its mass and permittivity from the study in r²SCAN.", "The remaining notes are on the crystal's structure and ground state.", "r²SCAN+rVV10 puts Cu's and Ag's filled d levels too high, so such a compound's gap is typically 0.6 to 1.1 eV too narrow, and can close."], "caution": "Some of these results are doubtful; see the notes after them.", "structure": {"cell": {"a": 4.18, "c": 18.456}, "sites": [["Ag", "2a", 0, 0, 0], ["In", "4e", 0, 0, 0.3289], ["P", "2c", 0, 0.5, 0.25], ["Se", "4f", 0, 0.5, 0.5865]], "relaxed_in": "r²SCAN+rVV10", "starting_structure": "a calculated one, made by putting other elements into a structure from the Materials Project or the Crystallography Open Database and relaxing it with the learned potential PET-OMat"}, "values": {"host_band_gap_eV": 0.86, "stable_charges": [0, -1], "transition_levels": [{"charges": "0/-1", "above_valence_band_eV": 0.06, "below_conduction_band_eV": 0.79, "kind": "shallow acceptor"}]}, "ground_state": {"method": "r²SCAN+rVV10", "program": "our DFT code", "energy_above_hull_meV_per_atom": 16, "magnetic_order": "none"}, "notes_on_the_results": {"notes": ["VASP then ran HSE06 on two of the defect's structures and on the perfect cell, with the atoms held. Those are the states that were stable in r²SCAN or might become so, and the hybrid hasn't tested any other charge. The valence-band top is the perfect cell's highest level, moved by r²SCAN's step from its k-point to the true top, and the gap of 0.9 eV is HSE06's by our DFT code.", "As the Fermi level rises through the gap, the defect's charge goes from 0 to −1. (0/−1) is shallow: no deeper state of its hole was found, and a hydrogen-like model with a calculated band mass of 0.53 free-electron masses binds it by roughly 0.061 eV. No positive state was found to be stable in the gap.", "Counting from the valence-band top, the study from r²SCAN+rVV10's energies, in the same gap, has (0/−1) shallow, about 0.061 eV from the valence-band top by a hydrogen-like model.", "At a charge of −1, it has 4 In at 2.22 Å, where P had 4 In at 2.55 Å.", "In HSE06 some of the charge is in a band at a charge of 0, so that state is left out.", "These further numbers aren't settled. A state at a charge of 0 isn't counted, since some of the charge is in a band. If it is counted, then by HSE06's own states, at 0 and −1, (0/−1) lies 0.05 eV above the valence-band top. The energy of so spread a hole depends on the cell. At its one k-point, the perfect crystal's highest filled level lies 0.18 eV below the valence-band top, and the hole gains up to 0.09 eV by exchange with itself."]}, "run_times": {"this_property": ["Our DFT code, r²SCAN single point, 2 runs (6 atoms): 8 s (64 k-points) and 12 s (243 k-points) on 4 vCPUs (AMD EPYC).", "Our DFT code, r²SCAN single point with band energies, 4 runs (6 atoms): from 8 s (147 k-points, bands at 4 k-points) to 20 s (144 k-points, bands at 92 k-points) on 4 vCPUs (AMD EPYC), summing to 49 s.", "Our DFT code, HSE06 single point, 2 runs (6 atoms, 147 k-points): 35 to 42 s each on 16 vCPUs (AMD EPYC).", "Our DFT code, r²SCAN DFPT permittivity and Born charges with their ground state (6 atoms, 64 k-points): 3.1 min on 4 vCPUs (AMD EPYC).", "Our DFT code, r²SCAN DFPT Γ-point phonons with their ground state (6 atoms, 64 k-points): 12 min on 4 vCPUs (AMD EPYC).", "pydefect, finite-size charge corrections, 9 runs: 2 to 3 s each on 4 vCPUs, summing to 19 s.", "Its runs, timed or not, include those on the perfect crystal, and the semilocal search for the defect's structures."]}}